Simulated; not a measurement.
{"formula": "Pu(HPO3)2", "space_group": "P-3m1", "property": "effective masses", "method": {"name": "r²SCAN+rVV10 without spin–orbit coupling or phonons, as the bare bands' conductivity masses, averaged over each edge's carriers at 300 K", "program": "The DFT code and BoltzTraP2 26.3.1"}, "notes": ["A carrier's mass is the harmonic mean over directions.", "The distance to the next band is the least at one k-point, among the states within 0.1 eV of the edge.", "The masses are averaged over magnetic domains.", "The moments are held in their order, which a real crystal may have lost at 300 K. Another order, even of nearly the same energy, can halve or double a heavy mass.", "Values are capped at 50 mₑ. A heavier mass is only rough, and the interpolation's noise can make it far too light.", "In reality an actinide's 5f bands are much changed by spin–orbit coupling and by correlation, which are left out, so the figures for any edge that is made of them are only a rough guide.", "The remaining notes are on the crystal's structure and ground state.", "A partly filled 5f shell has several states in r²SCAN, and a calculation can end in one that is up to 0.1 eV per atom above the lowest, with another gap and another ranking of the magnetic orders.", "r²SCAN puts the filled 5f levels of plutonium too high and the empty ones too low, so the real gap may be much wider than r²SCAN's, as it was by 1.5 to 2 eV in our tests of three dioxides.", "With spin–orbit coupling a gap in r²SCAN+rVV10 is usually too narrow, so it needn't be nearer the real one than the gap without.", "r²SCAN+rVV10 can choose the wrong magnetic order, or give one to a crystal that really has none."], "caution": "Some of these results are doubtful; see the notes after them.", "values": {"electron_mass_mₑ": "over 50", "electron_masses_by_direction_mₑ": {"in the ab plane": "over 50", "along c": "over 50"}, "electron_density_of_states_mass_mₑ": 29, "effective_density_of_conduction_states_at_300_K_per_cm3": 3.8e+21, "distance_to_the_next_conduction_band_of_its_spin_eV": 0.18, "hole_mass_mₑ": "over 50", "hole_masses_by_direction_mₑ": {"in the ab plane": "over 50", "along c": "over 50"}, "hole_density_of_states_mass_mₑ": 38, "effective_density_of_valence_states_at_300_K_per_cm3": 6e+21, "distance_to_the_next_valence_band_of_its_spin_eV": 0.0}, "structure": {"cell": {"a": 5.716, "c": 5.206}, "sites": [["Pu", "1a", 0, 0, 0], ["H", "2d", "1/3", "2/3", 0.5894], ["P", "2d", "1/3", "2/3", 0.321], ["O", "6i", 0.1859, 0.8141, 0.2368]], "relaxed_in": "r²SCAN+rVV10", "starting_structure": "a calculated one, made by putting other elements into a structure from the Materials Project or the Crystallography Open Database and relaxing it with the learned potential PET-OMat"}, "ground_state": {"method": "r²SCAN+rVV10", "program": "dft", "energy_above_hull_meV_per_atom": 88, "magnetic_order": "antiferromagnetic", "kind_of_order_is_decided_in_this_method": false}, "notes_on_the_results": {"notes": ["Electrons: 390 mₑ in the ab plane and 320 along c, with a harmonic mean of 360. Their density-of-states mass, with all bands and valleys, is 28.6 mₑ. At the edge's own wavevector, the next band of its spin lies 0.45 eV higher. Among the states within 0.1 eV of the edge, that vertical distance falls to about 0.18 eV.", "Holes: 55 mₑ in the ab plane and 480 along c, with a harmonic mean of 78. Their density-of-states mass, with all bands and valleys, is 38.5 mₑ. Two bands of one spin meet at the edge, to within 5 meV.", "The gap of these bands, 1.60 eV, is well under HSE06's, 3.47, so their edges may be other states than the real ones, or have other shapes.", "The magnetic cell is twice as large as the crystal's primitive cell. That folds the bands, so the next band can be the same one, brought from another wavevector.", "The remaining notes are on the crystal's structure and ground state.", "The crystal's relaxation moved far from the starting structure.", "The ground state's moments on plutonium are the spins alone, without the orbital moments that spin–orbit coupling brings. The real moments on plutonium, and their order, may be quite different, or they may vanish.", "The magnetic order is undecided, since the lowest states are too close to rank with confidence.", "The gap depends on the order: in r²SCAN+rVV10 and on the same k-points, another state, with a net moment of 4.0 μB per formula unit, has a gap that is 0.30 eV narrower.", "In its magnetic order, a distortion strains the crystal by up to 1.6% and shifts atoms by up to 0.08 Å, which is averaged out in the structure that is given."], "on_the_method": {"known_error": "We have no test on magnets or on bands as narrow as its electrons' and holes', whose masses depend strongly on the functional, and whose real carriers often hop as small polarons."}}, "run_times": {"this_property": ["r²SCAN+rVV10 single point with band energies, 5 runs (22 atoms, 144 k-points, spin-polarised): from 51 s (bands at 1 k-point) to 2.2 min (bands at 320 k-points) on 16 vCPUs, summing to 6.7 min.", "BoltzTraP2, band interpolation and Boltzmann transport (22 atoms, 12 bands, 213 irreducible k-points): 6 s on 4 vCPUs (Intel Xeon).", "Together these used 1.8 vCPU-hours."]}}